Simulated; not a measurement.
{"formula": "Tl4V3F10", "space_group": "I4/mmm", "property": "orbital make-up of the electronic states", "method": {"name": "r²SCAN+U (U = 1 eV on V), with Löwdin's projections of the states", "program": "our DFT code", "known_error": "In our tests on eleven compounds of Cr to Ni, VASP's U, which acts on other orbitals than our DFT code's, gave the d states 1 to 9 points more of the valence edge, in one made the lowest empty state another band's, and moved the d states' centre up by up to 0.4 eV and the anion's p down by up to 0.6 in the five where those were compared, while another choice of orbitals often changes a share by 10 to 60% of itself."}, "notes": ["Our DFT code projects the states on free atoms' orbitals, made orthogonal by Löwdin's method, and our own script averages over energy, so counts and shares are approximate.", "A shell's centre is the mean energy of the middle 80% of its filled states, over all its element's atoms, and its marks are the means around their 10% and 90% points. Its count includes its share of the bonds, so a formally empty shell has one too.", "What a shell has below the lowest energy that is counted, as in the 2s bands of N, O and F, is left out, so its count can be short.", "Energies are from the valence-band top, and states are counted down to −12 eV, or −17 for Tl 6s. A shell may have gaps between its marks, so its centre is a mean and needn't be a level. Weight in a distant band can pull a mark far out, and the centre too.", "The U lowers the filled states of the shell that it acts on and raises the empty ones, so these figures depend on its size.", "The shares of the highest filled and the lowest empty state are means over any states that are degenerate with them. Those within 0.3 eV can differ, since a flatter band nearby can outweigh that state.", "The rest of the states lies in shells that aren't named, such as most elements' outer s, or in no orbital, as between the atoms. Most metals' empty p shells aren't projected on, so their neighbours' counts and shares take in part of that weight.", "These states are calculated without spin–orbit coupling, which would split Tl 6p.", "The remaining notes are on the crystal's structure and ground state.", "In our tests on five chlorides and bromides, the gap in r²SCAN with a U was up to 1.5 eV too narrow. We have tested no fluoride, whose gap may be several eV too narrow.", "With spin–orbit coupling a gap in r²SCAN+U is usually too narrow, so it needn't be nearer the real one than the gap without.", "r²SCAN+U can choose the wrong magnetic order, or give one to a crystal that really has none."], "caution": "The crystal's structure or ground state is in some doubt; see the notes after the results.", "values": {"filled_shells": {"Tl 6s": {"electrons_per_atom": 1.9, "centre_eV": -5.12, "lower_mark_eV": -7.7, "upper_mark_eV": -3.4}, "Tl 6p": {"electrons_per_atom": 0.5, "centre_eV": -6.25, "lower_mark_eV": -7.5, "upper_mark_eV": -4.4}, "V 3d": {"electrons_per_atom": 3.4, "centre_eV": -0.78, "lower_mark_eV": -6.6, "upper_mark_eV": 0.0}, "F 2p": {"electrons_per_atom": 5.6, "centre_eV": -6.01, "lower_mark_eV": -7.4, "upper_mark_eV": -4.7}}, "shares_within_0.3_eV_of_the_valence_band_top_percent": {"V 3d": 91, "F 2p": 8, "Tl 6p": 1}, "shares_within_0.3_eV_of_the_conduction_band_bottom_percent": {"Tl 6p": 81, "F 2p": 4, "Tl 6s": 2, "V 3d": 2, "the rest": 10}, "shares_of_the_highest_filled_state_percent": {"V 3d": 91, "F 2p": 9}, "shares_of_the_lowest_empty_state_percent": {"Tl 6p": 81, "F 2p": 2, "V 3d": 2, "Tl 6s": 2, "the rest": 12}}, "structure": {"cell": {"a": 4.175, "c": 30.697}, "sites": [["Tl", "4e", 0, 0, 0.2954], ["Tl", "4e", 0, 0, 0.4316], ["V", "2a", 0, 0, 0], ["V", "4e", 0, 0, 0.1371], ["F", "4c", 0, 0.5, 0], ["F", "4e", 0, 0, 0.0683], ["F", "4e", 0, 0, 0.2043], ["F", "8g", 0, 0.5, 0.1374]], "relaxed_in": "r²SCAN+U (U = 1 eV on V)", "starting_structure": "a calculated one from the Alexandria database"}, "ground_state": {"method": "r²SCAN+U", "program": "our DFT code", "energy_above_hull_meV_per_atom": 12, "magnetic_order": "antiferromagnetic"}, "notes_on_the_results": {"notes": ["The remaining notes are on the crystal's structure and ground state.", "The ground state's band edges weren't searched for again with spin–orbit coupling, so its gap with that may be too wide."]}, "run_times": {"this_property": ["Our DFT code, r²SCAN+U single point with density of states (34 atoms, 5×5×5 k-mesh, 10×10×10 k-mesh for the density of states, spin-polarised): 7.7 min on 16 vCPUs (Intel Xeon)."]}}